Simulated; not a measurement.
{"series": "on β-Si₃N₄(0001) with 6.0 NH₂ and 6.0 NH per nm²: a precursor of Al binds at N–H and loses H as H₂", "what_changes": "the rest of the precursor", "about": "These values are gathered from the members' own records, and the series may have further members that aren't given here. A pair of members is compared in the methods that have both. The methods disagree on it if two put it in opposite orders, each by more than any stated margin, and it's otherwise too close to tell if one is within that margin. Signs are counted likewise. A percentage is null where the mean size is within the margin. Agreement between methods doesn't show that they're right.", "quantities": [{"quantity": "the barrier from the lowest earlier minimum on the surface to the saddle, in eV", "methods_and_checks": ["Plane-wave PAW DFT on slabs in VASP 6.6.1, with no zero-point terms. A learned potential proposed the structures, r²SCAN+rVV10 converged them, and any other method is a single point on those. This sort of step missed our check against measurements. Against 4 measured apparent activation energies, of silanes with silica's OH and of water with Al–CH₃, with zero-point terms added, r²SCAN+rVV10 was off by 0.27 eV on average (31% of their mean size), and too low in 2. On the same structures the error was 0.26 eV (30%) in HSE06-D3(BJ), 0.28 eV (33%) in rev-vdW-DF2, 0.48 eV (56%) in RPBE. Of 5 differences over 0.3 eV between those cases, r²SCAN+rVV10 had the right sign in 3, and was off by 0.45 eV (55%) on average. One reference was measured in supercritical CO₂, and one is our slope through two measured rates. No barrier of a metal precursor, or on a nitride, was checked. As a rough test of energies, one molecule's ligand exchanges in r²SCAN+rVV10 released this share of a whole cycle's measured heat, which includes the film's condensation: 72% for Al₂O₃. These checks, and any counts of repeated searches, are from calculations in our DFT code, another code. On our DFT code's structures for 81 cases, VASP's barriers and energies differed from that code's by a mean 0.016 eV in r²SCAN+rVV10 (1.4% of their mean size), by 0.009 eV or less in HSE06-D3(BJ) and RPBE (under 1%), and by 0.031 eV in rev-vdW-DF2 (3%). In the 38 quickest of 64 cases that were repeated whole, r²SCAN+rVV10's values differed by a median 0.013 eV (1%). But three of those searches ended with another path or site, and had values up to fourfold, or 1.5 eV, apart. RPBE has no dispersion term, so can put a state that dispersion binds, as it does a large adsorbed molecule, far too high. The methods' agreement is therefore also counted without it. A value “on a cluster” is a hybrid's on the slab, corrected to the named method on a cluster that is cut from it, and so isn't independent of that hybrid's."], "members": [{"member": "AlHMe₂ monomer", "r²SCAN+rVV10": 1.14, "CCSD(T) on a cluster": 1.36, "HSE06-D3(BJ)": 1.22, "rev-vdW-DF2": 1.12, "RPBE": 1.39, "ωB97M-V on a cluster": 1.36}, {"member": "AlH₃(NEtMe₂)", "note": "Its own record lists a doubt.", "r²SCAN+rVV10": 1.08, "CCSD(T) on a cluster": 1.21, "HSE06-D3(BJ)": 1.1, "rev-vdW-DF2": 1.05, "RPBE": 1.29, "ωB97M-V on a cluster": 1.18}, {"member": "AlH₃(NMe₃)", "r²SCAN+rVV10": 1.12, "CCSD(T) on a cluster": 1.26, "HSE06-D3(BJ)": 1.13, "rev-vdW-DF2": 1.09, "RPBE": 1.43, "ωB97M-V on a cluster": 1.23}], "agreement": {"margin": 0.03, "all methods but CCSD(T) on a cluster and RPBE and ωB97M-V on a cluster": {"on_each_member's_sign": {"agree": 3, "disagree": 0}, "on_each_pair's_order": {"agree": 1, "disagree": 0, "too_close_to_tell": 2}}, "all methods": {"on_each_member's_sign": {"agree": 3, "disagree": 0}, "on_each_pair's_order": {"agree": 1, "disagree": 1, "too_close_to_tell": 1}}, "HSE06-D3(BJ) against r²SCAN+rVV10": {"on_each_member's_sign": {"agree": 3, "disagree": 0}, "on_each_pair's_order": {"agree": 1, "disagree": 0, "too_close_to_tell": 2}, "mean_difference": 0.0367, "mean_absolute_difference_as_percent_of_the_mean_size": 3.3, "mean_absolute_difference_in_changes_between_members_as_percent_of_their_mean_size": 116.7}, "rev-vdW-DF2 against r²SCAN+rVV10": {"on_each_member's_sign": {"agree": 3, "disagree": 0}, "on_each_pair's_order": {"agree": 2, "disagree": 0, "too_close_to_tell": 1}, "mean_difference": -0.0267, "mean_absolute_difference_as_percent_of_the_mean_size": 2.4, "mean_absolute_difference_in_changes_between_members_as_percent_of_their_mean_size": 16.7}, "CCSD(T) on a cluster against r²SCAN+rVV10": {"on_each_member's_sign": {"agree": 3, "disagree": 0}, "on_each_pair's_order": {"agree": 2, "disagree": 0, "too_close_to_tell": 1}, "mean_difference": 0.163, "mean_absolute_difference_as_percent_of_the_mean_size": 14.7, "mean_absolute_difference_in_changes_between_members_as_percent_of_their_mean_size": 150.0}, "RPBE against r²SCAN+rVV10": {"on_each_member's_sign": {"agree": 3, "disagree": 0}, "on_each_pair's_order": {"agree": 2, "disagree": 0, "too_close_to_tell": 1}, "mean_difference": 0.257, "mean_absolute_difference_as_percent_of_the_mean_size": 23.1, "mean_absolute_difference_in_changes_between_members_as_percent_of_their_mean_size": 166.7}, "ωB97M-V on a cluster against r²SCAN+rVV10": {"on_each_member's_sign": {"agree": 3, "disagree": 0}, "on_each_pair's_order": {"agree": 2, "disagree": 0, "too_close_to_tell": 1}, "mean_difference": 0.143, "mean_absolute_difference_as_percent_of_the_mean_size": 12.9, "mean_absolute_difference_in_changes_between_members_as_percent_of_their_mean_size": 200.0}}}, {"quantity": "the largest rise on the whole way from the reactants to the products, any desorption included, in eV", "methods_and_checks": ["Plane-wave PAW DFT on slabs in VASP 6.6.1, with no zero-point terms. A learned potential proposed the structures, r²SCAN+rVV10 converged them, and any other method is a single point on those. This sort of step missed our check against measurements. Against 4 measured apparent activation energies, of silanes with silica's OH and of water with Al–CH₃, with zero-point terms added, r²SCAN+rVV10 was off by 0.27 eV on average (31% of their mean size), and too low in 2. On the same structures the error was 0.26 eV (30%) in HSE06-D3(BJ), 0.28 eV (33%) in rev-vdW-DF2, 0.48 eV (56%) in RPBE. Of 5 differences over 0.3 eV between those cases, r²SCAN+rVV10 had the right sign in 3, and was off by 0.45 eV (55%) on average. One reference was measured in supercritical CO₂, and one is our slope through two measured rates. No barrier of a metal precursor, or on a nitride, was checked. As a rough test of energies, one molecule's ligand exchanges in r²SCAN+rVV10 released this share of a whole cycle's measured heat, which includes the film's condensation: 72% for Al₂O₃. These checks, and any counts of repeated searches, are from calculations in our DFT code, another code. On our DFT code's structures for 81 cases, VASP's barriers and energies differed from that code's by a mean 0.016 eV in r²SCAN+rVV10 (1.4% of their mean size), by 0.009 eV or less in HSE06-D3(BJ) and RPBE (under 1%), and by 0.031 eV in rev-vdW-DF2 (3%). In the 38 quickest of 64 cases that were repeated whole, r²SCAN+rVV10's values differed by a median 0.013 eV (1%). But three of those searches ended with another path or site, and had values up to fourfold, or 1.5 eV, apart. RPBE has no dispersion term, so can put a state that dispersion binds, as it does a large adsorbed molecule, far too high. The methods' agreement is therefore also counted without it. A value “on a cluster” is a hybrid's on the slab, corrected to the named method on a cluster that is cut from it, and so isn't independent of that hybrid's."], "members": [{"member": "AlHMe₂ monomer", "r²SCAN+rVV10": 1.14, "CCSD(T) on a cluster": 1.36, "HSE06-D3(BJ)": 1.22, "rev-vdW-DF2": 1.12, "RPBE": 1.39, "ωB97M-V on a cluster": 1.36}, {"member": "AlH₃(NEtMe₂)", "note": "Its own record lists a doubt.", "r²SCAN+rVV10": 1.08, "CCSD(T) on a cluster": 1.21, "HSE06-D3(BJ)": 1.1, "rev-vdW-DF2": 1.05, "RPBE": 1.29, "ωB97M-V on a cluster": 1.18}, {"member": "AlH₃(NMe₃)", "r²SCAN+rVV10": 1.12, "CCSD(T) on a cluster": 1.26, "HSE06-D3(BJ)": 1.13, "rev-vdW-DF2": 1.09, "RPBE": 1.43, "ωB97M-V on a cluster": 1.23}], "agreement": {"margin": 0.03, "all methods but CCSD(T) on a cluster and RPBE and ωB97M-V on a cluster": {"on_each_member's_sign": {"agree": 3, "disagree": 0}, "on_each_pair's_order": {"agree": 1, "disagree": 0, "too_close_to_tell": 2}}, "all methods": {"on_each_member's_sign": {"agree": 3, "disagree": 0}, "on_each_pair's_order": {"agree": 1, "disagree": 1, "too_close_to_tell": 1}}, "HSE06-D3(BJ) against r²SCAN+rVV10": {"on_each_member's_sign": {"agree": 3, "disagree": 0}, "on_each_pair's_order": {"agree": 1, "disagree": 0, "too_close_to_tell": 2}, "mean_difference": 0.0367, "mean_absolute_difference_as_percent_of_the_mean_size": 3.3, "mean_absolute_difference_in_changes_between_members_as_percent_of_their_mean_size": 116.7}, "rev-vdW-DF2 against r²SCAN+rVV10": {"on_each_member's_sign": {"agree": 3, "disagree": 0}, "on_each_pair's_order": {"agree": 2, "disagree": 0, "too_close_to_tell": 1}, "mean_difference": -0.0267, "mean_absolute_difference_as_percent_of_the_mean_size": 2.4, "mean_absolute_difference_in_changes_between_members_as_percent_of_their_mean_size": 16.7}, "CCSD(T) on a cluster against r²SCAN+rVV10": {"on_each_member's_sign": {"agree": 3, "disagree": 0}, "on_each_pair's_order": {"agree": 2, "disagree": 0, "too_close_to_tell": 1}, "mean_difference": 0.163, "mean_absolute_difference_as_percent_of_the_mean_size": 14.7, "mean_absolute_difference_in_changes_between_members_as_percent_of_their_mean_size": 150.0}, "RPBE against r²SCAN+rVV10": {"on_each_member's_sign": {"agree": 3, "disagree": 0}, "on_each_pair's_order": {"agree": 2, "disagree": 0, "too_close_to_tell": 1}, "mean_difference": 0.257, "mean_absolute_difference_as_percent_of_the_mean_size": 23.1, "mean_absolute_difference_in_changes_between_members_as_percent_of_their_mean_size": 166.7}, "ωB97M-V on a cluster against r²SCAN+rVV10": {"on_each_member's_sign": {"agree": 3, "disagree": 0}, "on_each_pair's_order": {"agree": 2, "disagree": 0, "too_close_to_tell": 1}, "mean_difference": 0.143, "mean_absolute_difference_as_percent_of_the_mean_size": 12.9, "mean_absolute_difference_in_changes_between_members_as_percent_of_their_mean_size": 200.0}}}, {"quantity": "the saddle's energy from the gas, in eV", "methods_and_checks": ["Plane-wave PAW DFT on slabs in VASP 6.6.1, with no zero-point terms. A learned potential proposed the structures, r²SCAN+rVV10 converged them, and any other method is a single point on those. This sort of step missed our check against measurements. Against 4 measured apparent activation energies, of silanes with silica's OH and of water with Al–CH₃, with zero-point terms added, r²SCAN+rVV10 was off by 0.27 eV on average (31% of their mean size), and too low in 2. On the same structures the error was 0.26 eV (30%) in HSE06-D3(BJ), 0.28 eV (33%) in rev-vdW-DF2, 0.48 eV (56%) in RPBE. Of 5 differences over 0.3 eV between those cases, r²SCAN+rVV10 had the right sign in 3, and was off by 0.45 eV (55%) on average. One reference was measured in supercritical CO₂, and one is our slope through two measured rates. No barrier of a metal precursor, or on a nitride, was checked. As a rough test of energies, one molecule's ligand exchanges in r²SCAN+rVV10 released this share of a whole cycle's measured heat, which includes the film's condensation: 72% for Al₂O₃. These checks, and any counts of repeated searches, are from calculations in our DFT code, another code. On our DFT code's structures for 81 cases, VASP's barriers and energies differed from that code's by a mean 0.016 eV in r²SCAN+rVV10 (1.4% of their mean size), by 0.009 eV or less in HSE06-D3(BJ) and RPBE (under 1%), and by 0.031 eV in rev-vdW-DF2 (3%). In the 38 quickest of 64 cases that were repeated whole, r²SCAN+rVV10's values differed by a median 0.013 eV (1%). But three of those searches ended with another path or site, and had values up to fourfold, or 1.5 eV, apart. RPBE has no dispersion term, so can put a state that dispersion binds, as it does a large adsorbed molecule, far too high. The methods' agreement is therefore also counted without it. A value “on a cluster” is a hybrid's on the slab, corrected to the named method on a cluster that is cut from it, and so isn't independent of that hybrid's."], "members": [{"member": "AlHMe₂ monomer", "r²SCAN+rVV10": -0.52, "CCSD(T) on a cluster": -0.32, "HSE06-D3(BJ)": -0.5, "rev-vdW-DF2": -0.37, "RPBE": 0.6, "ωB97M-V on a cluster": -0.27}, {"member": "AlH₃(NEtMe₂)", "note": "Its own record lists a doubt.", "r²SCAN+rVV10": 0.23, "CCSD(T) on a cluster": 0.37, "HSE06-D3(BJ)": 0.18, "rev-vdW-DF2": 0.3, "RPBE": 1.28, "ωB97M-V on a cluster": 0.3}, {"member": "AlH₃(NMe₃)", "r²SCAN+rVV10": 0.29, "CCSD(T) on a cluster": 0.4, "HSE06-D3(BJ)": 0.24, "rev-vdW-DF2": 0.34, "RPBE": 1.31, "ωB97M-V on a cluster": 0.35}], "agreement": {"margin": 0.03, "all methods but CCSD(T) on a cluster and RPBE and ωB97M-V on a cluster": {"on_each_member's_sign": {"agree": 3, "disagree": 0}, "on_each_pair's_order": {"agree": 3, "disagree": 0}}, "all methods": {"on_each_member's_sign": {"agree": 2, "disagree": 1}, "on_each_pair's_order": {"agree": 2, "disagree": 0, "too_close_to_tell": 1}}, "HSE06-D3(BJ) against r²SCAN+rVV10": {"on_each_member's_sign": {"agree": 3, "disagree": 0}, "on_each_pair's_order": {"agree": 3, "disagree": 0}, "mean_difference": -0.0267, "mean_absolute_difference_as_percent_of_the_mean_size": 11.5, "mean_absolute_difference_in_changes_between_members_as_percent_of_their_mean_size": 8.6}, "rev-vdW-DF2 against r²SCAN+rVV10": {"on_each_member's_sign": {"agree": 3, "disagree": 0}, "on_each_pair's_order": {"agree": 3, "disagree": 0}, "mean_difference": 0.09, "mean_absolute_difference_as_percent_of_the_mean_size": 26.0, "mean_absolute_difference_in_changes_between_members_as_percent_of_their_mean_size": 12.3}, "CCSD(T) on a cluster against r²SCAN+rVV10": {"on_each_member's_sign": {"agree": 3, "disagree": 0}, "on_each_pair's_order": {"agree": 2, "disagree": 0, "too_close_to_tell": 1}, "mean_difference": 0.15, "mean_absolute_difference_as_percent_of_the_mean_size": 43.3, "mean_absolute_difference_in_changes_between_members_as_percent_of_their_mean_size": 11.1}, "RPBE against r²SCAN+rVV10": {"on_each_member's_sign": {"agree": 2, "disagree": 1}, "on_each_pair's_order": {"agree": 2, "disagree": 0, "too_close_to_tell": 1}, "mean_difference": 1.06, "mean_absolute_difference_as_percent_of_the_mean_size": 306.7, "mean_absolute_difference_in_changes_between_members_as_percent_of_their_mean_size": 12.3}, "ωB97M-V on a cluster against r²SCAN+rVV10": {"on_each_member's_sign": {"agree": 3, "disagree": 0}, "on_each_pair's_order": {"agree": 3, "disagree": 0}, "mean_difference": 0.127, "mean_absolute_difference_as_percent_of_the_mean_size": 36.5, "mean_absolute_difference_in_changes_between_members_as_percent_of_their_mean_size": 23.5}}}, {"quantity": "the adsorption energy, in eV", "methods_and_checks": ["Plane-wave PAW DFT on slabs in VASP 6.6.1, with no zero-point terms. A learned potential proposed the structures, r²SCAN+rVV10 converged them, and any other method is a single point on those. This sort of step missed our check against measurements. Against 4 measured apparent activation energies, of silanes with silica's OH and of water with Al–CH₃, with zero-point terms added, r²SCAN+rVV10 was off by 0.27 eV on average (31% of their mean size), and too low in 2. On the same structures the error was 0.26 eV (30%) in HSE06-D3(BJ), 0.28 eV (33%) in rev-vdW-DF2, 0.48 eV (56%) in RPBE. Of 5 differences over 0.3 eV between those cases, r²SCAN+rVV10 had the right sign in 3, and was off by 0.45 eV (55%) on average. One reference was measured in supercritical CO₂, and one is our slope through two measured rates. No barrier of a metal precursor, or on a nitride, was checked. As a rough test of energies, one molecule's ligand exchanges in r²SCAN+rVV10 released this share of a whole cycle's measured heat, which includes the film's condensation: 72% for Al₂O₃. These checks, and any counts of repeated searches, are from calculations in our DFT code, another code. On our DFT code's structures for 81 cases, VASP's barriers and energies differed from that code's by a mean 0.016 eV in r²SCAN+rVV10 (1.4% of their mean size), by 0.009 eV or less in HSE06-D3(BJ) and RPBE (under 1%), and by 0.031 eV in rev-vdW-DF2 (3%). In the 38 quickest of 64 cases that were repeated whole, r²SCAN+rVV10's values differed by a median 0.013 eV (1%). But three of those searches ended with another path or site, and had values up to fourfold, or 1.5 eV, apart. RPBE has no dispersion term, so can put a state that dispersion binds, as it does a large adsorbed molecule, far too high. The methods' agreement is therefore also counted without it. A value “on a cluster” is a hybrid's on the slab, corrected to the named method on a cluster that is cut from it, and so isn't independent of that hybrid's."], "members": [{"member": "AlHMe₂ monomer", "r²SCAN+rVV10": -1.66, "CCSD(T) on a cluster": -1.67, "HSE06-D3(BJ)": -1.71, "rev-vdW-DF2": -1.49, "RPBE": -0.79, "ωB97M-V on a cluster": -1.63}, {"member": "AlH₃(NEtMe₂)", "note": "Its own record lists a doubt.", "r²SCAN+rVV10": -0.85, "CCSD(T) on a cluster": -0.84, "HSE06-D3(BJ)": -0.91, "rev-vdW-DF2": -0.75, "RPBE": -0.01, "ωB97M-V on a cluster": -0.89}, {"member": "AlH₃(NMe₃)", "r²SCAN+rVV10": -0.84, "CCSD(T) on a cluster": -0.85, "HSE06-D3(BJ)": -0.9, "rev-vdW-DF2": -0.74, "RPBE": -0.12, "ωB97M-V on a cluster": -0.88}], "agreement": {"margin": 0.03, "all methods but CCSD(T) on a cluster and RPBE and ωB97M-V on a cluster": {"on_each_member's_sign": {"agree": 3, "disagree": 0}, "on_each_pair's_order": {"agree": 2, "disagree": 0, "too_close_to_tell": 1}}, "all methods": {"on_each_member's_sign": {"agree": 2, "disagree": 0, "too_close_to_tell": 1}, "on_each_pair's_order": {"agree": 2, "disagree": 0, "too_close_to_tell": 1}}, "HSE06-D3(BJ) against r²SCAN+rVV10": {"on_each_member's_sign": {"agree": 3, "disagree": 0}, "on_each_pair's_order": {"agree": 2, "disagree": 0, "too_close_to_tell": 1}, "mean_difference": -0.0567, "mean_absolute_difference_as_percent_of_the_mean_size": 5.1, "mean_absolute_difference_in_changes_between_members_as_percent_of_their_mean_size": 1.2}, "rev-vdW-DF2 against r²SCAN+rVV10": {"on_each_member's_sign": {"agree": 3, "disagree": 0}, "on_each_pair's_order": {"agree": 2, "disagree": 0, "too_close_to_tell": 1}, "mean_difference": 0.123, "mean_absolute_difference_as_percent_of_the_mean_size": 11.0, "mean_absolute_difference_in_changes_between_members_as_percent_of_their_mean_size": 8.5}, "CCSD(T) on a cluster against r²SCAN+rVV10": {"on_each_member's_sign": {"agree": 3, "disagree": 0}, "on_each_pair's_order": {"agree": 2, "disagree": 0, "too_close_to_tell": 1}, "mean_difference": -0.00333, "mean_absolute_difference_as_percent_of_the_mean_size": 0.9, "mean_absolute_difference_in_changes_between_members_as_percent_of_their_mean_size": 2.4}, "RPBE against r²SCAN+rVV10": {"on_each_member's_sign": {"agree": 2, "disagree": 0, "too_close_to_tell": 1}, "on_each_pair's_order": {"agree": 2, "disagree": 0, "too_close_to_tell": 1}, "mean_difference": 0.81, "mean_absolute_difference_as_percent_of_the_mean_size": 72.5, "mean_absolute_difference_in_changes_between_members_as_percent_of_their_mean_size": 18.3}, "ωB97M-V on a cluster against r²SCAN+rVV10": {"on_each_member's_sign": {"agree": 3, "disagree": 0}, "on_each_pair's_order": {"agree": 2, "disagree": 0, "too_close_to_tell": 1}, "mean_difference": -0.0167, "mean_absolute_difference_as_percent_of_the_mean_size": 3.3, "mean_absolute_difference_in_changes_between_members_as_percent_of_their_mean_size": 8.5}}}, {"quantity": "the reaction energy, in eV", "methods_and_checks": ["Plane-wave PAW DFT on slabs in VASP 6.6.1, with no zero-point terms. A learned potential proposed the structures, r²SCAN+rVV10 converged them, and any other method is a single point on those. This sort of step missed our check against measurements. Against 4 measured apparent activation energies, of silanes with silica's OH and of water with Al–CH₃, with zero-point terms added, r²SCAN+rVV10 was off by 0.27 eV on average (31% of their mean size), and too low in 2. On the same structures the error was 0.26 eV (30%) in HSE06-D3(BJ), 0.28 eV (33%) in rev-vdW-DF2, 0.48 eV (56%) in RPBE. Of 5 differences over 0.3 eV between those cases, r²SCAN+rVV10 had the right sign in 3, and was off by 0.45 eV (55%) on average. One reference was measured in supercritical CO₂, and one is our slope through two measured rates. No barrier of a metal precursor, or on a nitride, was checked. As a rough test of energies, one molecule's ligand exchanges in r²SCAN+rVV10 released this share of a whole cycle's measured heat, which includes the film's condensation: 72% for Al₂O₃. These checks, and any counts of repeated searches, are from calculations in our DFT code, another code. On our DFT code's structures for 81 cases, VASP's barriers and energies differed from that code's by a mean 0.016 eV in r²SCAN+rVV10 (1.4% of their mean size), by 0.009 eV or less in HSE06-D3(BJ) and RPBE (under 1%), and by 0.031 eV in rev-vdW-DF2 (3%). In the 38 quickest of 64 cases that were repeated whole, r²SCAN+rVV10's values differed by a median 0.013 eV (1%). But three of those searches ended with another path or site, and had values up to fourfold, or 1.5 eV, apart. RPBE has no dispersion term, so can put a state that dispersion binds, as it does a large adsorbed molecule, far too high. The methods' agreement is therefore also counted without it. A value “on a cluster” is a hybrid's on the slab, corrected to the named method on a cluster that is cut from it, and so isn't independent of that hybrid's."], "members": [{"member": "AlHMe₂ monomer", "note": "In RPBE another of its products lies lower.", "r²SCAN+rVV10": -1.58, "HSE06-D3(BJ)": -1.56, "rev-vdW-DF2": -1.41, "RPBE": -0.37}, {"member": "AlH₃(NEtMe₂)", "note": "Its own record lists a doubt. In RPBE another of its products lies lower.", "r²SCAN+rVV10": -1.2, "HSE06-D3(BJ)": -1.17, "rev-vdW-DF2": -1.12, "RPBE": -0.17}, {"member": "AlH₃(NMe₃)", "r²SCAN+rVV10": -1.13, "CCSD(T) on a cluster": -1.18, "HSE06-D3(BJ)": -1.1, "rev-vdW-DF2": -1.07, "RPBE": -0.26, "ωB97M-V on a cluster": -1.14}], "agreement": {"margin": 0.03, "all methods but RPBE and CCSD(T) on a cluster and ωB97M-V on a cluster": {"on_each_member's_sign": {"agree": 3, "disagree": 0}, "on_each_pair's_order": {"agree": 3, "disagree": 0}}, "all methods": {"on_each_member's_sign": {"agree": 3, "disagree": 0}, "on_each_pair's_order": {"agree": 2, "disagree": 1}}, "HSE06-D3(BJ) against r²SCAN+rVV10": {"on_each_member's_sign": {"agree": 3, "disagree": 0}, "on_each_pair's_order": {"agree": 3, "disagree": 0}, "mean_difference": 0.0267, "mean_absolute_difference_as_percent_of_the_mean_size": 2.0, "mean_absolute_difference_in_changes_between_members_as_percent_of_their_mean_size": 2.2}, "rev-vdW-DF2 against r²SCAN+rVV10": {"on_each_member's_sign": {"agree": 3, "disagree": 0}, "on_each_pair's_order": {"agree": 3, "disagree": 0}, "mean_difference": 0.103, "mean_absolute_difference_as_percent_of_the_mean_size": 7.9, "mean_absolute_difference_in_changes_between_members_as_percent_of_their_mean_size": 24.4}, "RPBE against r²SCAN+rVV10": {"on_each_member's_sign": {"agree": 3, "disagree": 0}, "on_each_pair's_order": {"agree": 2, "disagree": 1}, "mean_difference": 1.04, "mean_absolute_difference_as_percent_of_the_mean_size": 79.5, "mean_absolute_difference_in_changes_between_members_as_percent_of_their_mean_size": 75.6}}}]}